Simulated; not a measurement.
{"formula": "Pd3Te2", "space_group": "R32", "property": "band gap", "method": {"name": "HSE06, without phonons or spin–orbit coupling, but for the values that name the coupling", "program": "dft", "known_error": "In our tests HSE06 closed several narrow gaps, of up to 0.3 eV, and an optical one of 0.75 eV. A zero can also be false where the real crystal has a lower symmetry."}, "notes": ["The calculation keeps the crystal's symmetry, so it could miss a gap that needs orbitals or charges to order, or atoms to pair."], "values": {"band_gap_eV": 0.0, "band_gap_with_spin_orbit_eV": 0.0}, "structure": {"cell": {"a": 6.8, "c": 8.066}, "sites": [["Pd", "9d", 0.2451, 0, 0], ["Te", "6c", 0, 0, 0.2611]], "relaxed_in": "r²SCAN", "starting_structure": "a calculated one from the Open Quantum Materials Database"}, "ground_state": {"method": "r²SCAN", "program": "dft", "energy_above_hull_meV_per_atom": 0, "band_gap_eV": 0.0, "band_gap_with_spin_orbit_eV": 0.0, "magnetic_order": "none"}, "notes_on_the_results": {"notes": ["When HSE06 is made self-consistent with spin–orbit coupling, there is still no gap."]}, "run_times": {"this_property": ["HSE06 single point with band energies (5 atoms, 128 k-points, bands at 3 k-points): 30 s on 16 vCPUs (AMD EPYC).", "HSE06 single point (5 atoms, 128 k-points): 16 s on 16 vCPUs (AMD EPYC).", "r²SCAN+SOC single point with band energies (5 atoms, 256 k-points, with a search for the band edges over many further k-points): 12 s on 16 vCPUs (AMD EPYC).", "HSE06+SOC single point with band energies (5 atoms, 128 k-points, bands at 2 k-points): 2.3 min on 16 vCPUs (AMD EPYC).", "Together these used 52 vCPU-minutes."]}}